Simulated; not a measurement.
{"formula": "KNa2AcI6", "space_group": "R3", "property": "orbital make-up of the electronic states", "method": {"name": "r²SCAN+rVV10, with Löwdin's projections of the states", "program": "our DFT code", "known_error": "In our tests on 61 crystals, our DFT code and VASP agreed within 0.05 eV on a centre and 1 point on a share nine times in ten, but another choice of orbitals often changes a share by 10 to 60% of itself, and typically moves a centre by 0.1 eV, or by 0.3 for an early metal's d and 0.7 for a metal's p."}, "notes": ["Our DFT code projects the states on free atoms' orbitals, made orthogonal by Löwdin's method, and our own script averages over energy, so counts and shares are approximate.", "A shell's centre is the mean energy of the middle 80% of its filled states, over all its element's atoms, and its marks are the means around their 10% and 90% points. Its count includes its share of the bonds, so a formally empty shell has one too.", "Energies are from the valence-band top, and states are counted down to −12 eV, or −17 for K 3p, Ac 6d and I 5p. A shell may have gaps between its marks, so its centre is a mean and needn't be a level. Weight in a distant band can pull a mark far out, and the centre too.", "The shares of the highest filled and the lowest empty state are means over any states that are degenerate with them. Those within 0.3 eV can differ, since a flatter band nearby can outweigh that state.", "The rest of the states lies in shells that aren't named, such as most elements' outer s, or in no orbital, as between the atoms. Most metals' empty p shells aren't projected on, so their neighbours' counts and shares take in part of that weight.", "The d shell of Ac is wide enough to take in part of the neighbours' states, so its weight in the filled states can be too high.", "The f shell of Ac is empty in the free atom, so its count is mixed in from other states, and its weight in the filled states depends much on the projection.", "These states are calculated without spin–orbit coupling, which would split I 5p.", "The remaining notes are on the crystal's structure and ground state.", "The gap of a halide in r²SCAN+rVV10 is typically 25 to 35% too narrow, by our tests.", "With spin–orbit coupling a gap in r²SCAN+rVV10 is usually too narrow, so it needn't be nearer the real one than the gap without."], "structure": {"cell": {"a": 8.187, "c": 22.23}, "sites": [["K", "3a", 0, 0, 0], ["Na", "3a", 0, 0, 0.1949], ["Na", "3a", 0, 0, 0.7027], ["Ac", "3a", 0, 0, 0.5123], ["I", "9b", 0.0218, 0.3425, 0.7754], ["I", "9b", 0.0562, 0.7148, 0.2749]], "relaxed_in": "r²SCAN+rVV10", "starting_structure": "a calculated one from the Alexandria database"}, "values": {"filled_shells": {"K 3p": {"electrons_per_atom": 6.0, "centre_eV": -12.38, "lower_mark_eV": -12.4, "upper_mark_eV": -12.3}, "Ac 6d": {"electrons_per_atom": 1.7, "centre_eV": null, "lower_mark_eV": null, "upper_mark_eV": -0.6}, "Ac 5f": {"electrons_per_atom": 0.5, "centre_eV": -1.55, "lower_mark_eV": -10.1, "upper_mark_eV": -0.2}, "I 5p": {"electrons_per_atom": 5.5, "centre_eV": -0.83, "lower_mark_eV": -1.8, "upper_mark_eV": -0.1}}, "shares_within_0.3_eV_of_the_valence_band_top_percent": {"I 5p": 97, "Ac 5f": 1, "Ac 6d": 1, "the rest": 1}, "shares_within_0.3_eV_of_the_conduction_band_bottom_percent": {"Ac 6d": 79, "I 5p": 9, "the rest": 12}, "shares_of_the_highest_filled_state_percent": {"I 5p": 96, "Ac 5f": 3, "the rest": 1}, "shares_of_the_lowest_empty_state_percent": {"Ac 6d": 77, "I 5p": 7, "the rest": 15}}, "ground_state": {"method": "r²SCAN+rVV10", "program": "our DFT code", "energy_above_hull_meV_per_atom": 59, "magnetic_order": "none"}, "notes_on_the_results": {"notes": ["Part of Ac 6d lies far down, among the s bands, which pull its lower mark down to −10.9 eV, and can pull its centre too, which comes out at −2.46 eV, so neither is given as a value.", "The highest energy at which K 3p holds most of the states is −12.36 eV, and the next band begins 1.05 eV above that."]}, "run_times": {"this_property": ["Our DFT code, r²SCAN+rVV10 single point with density of states (10 atoms, 4×4×4 k-mesh, 8×8×8 k-mesh for the density of states): 95 s on 16 vCPUs (Intel Xeon)."]}}